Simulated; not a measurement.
{"series": "Loss of a proton from Ti(IV) with n × catecholate, at a net charge of 0", "what_changes": "the number of ligands, n", "about": "These values are gathered from the members' own records, and the series may have further members that aren't given here. A pair of members is compared in the methods that have both. The methods disagree on it if two put it in opposite orders, each by more than any stated margin, and it's otherwise too close to tell if one is within that margin. Signs are counted likewise. A percentage is null where the mean size is within the margin. Agreement between methods doesn't show that they're right.", "quantities": [{"quantity": "pKa, with 12 outer waters", "methods_and_checks": ["Single points in def2-TZVPD and SMD water, with any CCSD(T) in a local approximation (DLPNO) and near its basis limit, on B3LYP-D4's structures and vibrations of the lowest forms that a learned potential proposed, at 25 °C. Any CCSD(T) has ωB97M-V's outer waters. All methods share their arrangements, which scatter by about 6 kJ/mol a solute, so small differences between members may be chance. Against 183 pKa values of complexes and oxoacids that were measured, or follow from measured constants, ωB97M-V's values with 12 outer waters were 1.6 powers of ten off on average (26% of their mean size), with a mean error of −0.3. The other methods' average misses were: PBE0-D3(BJ) 2.2, r²SCAN-D4 2.6, CCSD(T) 2.1 (on 81). Between like-charged cases that differ only in the ion or the ligand, the 1548 changes were off by 55% of their measured mean size, and 90% of the 1221 of a power of ten or more had the right sign. Within one oxidation state, the 563 changes were off by 80% of their measured mean size, and 85% of the 362 of a power of ten or more had the right sign. The check of ωB97M-V, whose marks were 2 powers of ten, 50% and 85%, was missed. ", {"for": ["n = 1"], "about": "The local approximation can err more for a metal's oxo ions than for other species. On seven such reactions it was within 0.04 eV of canonical CCSD(T) for four, and off by 1.0, 2.2 and 2.3 powers of ten for the rest, the last being for HMnO₄'s pKa with no outer waters, which it puts at −2.0 against the canonical −4.3 (about 50% off)."}], "members": [{"member": "n = 1", "note": "[Ti(C₆H₄O₂)(OH)₂(H₂O)₂] ⇌ [Ti(C₆H₄O₂)(OH)₃(H₂O)]⁻ + H⁺.", "ωB97M-V": 1.4, "PBE0-D3(BJ)": 1.5, "r²SCAN-D4": 0.4, "CCSD(T)": 2.2}, {"member": "n = 2", "note": "[Ti(C₆H₄O₂)₂(H₂O)₂] ⇌ [Ti(C₆H₄O₂)₂(OH)(H₂O)]⁻ + H⁺.", "ωB97M-V": 1.8, "PBE0-D3(BJ)": 1.2, "r²SCAN-D4": 1.0}], "agreement": {"margin": 0.5, "all methods": {"on_each_member's_sign": {"agree": 1, "disagree": 0, "too_close_to_tell": 1}, "on_each_pair's_order": {"agree": 0, "disagree": 0, "too_close_to_tell": 1}}, "PBE0-D3(BJ) against ωB97M-V": {"on_each_member's_sign": {"agree": 2, "disagree": 0}, "on_each_pair's_order": {"agree": 0, "disagree": 0, "too_close_to_tell": 1}, "mean_difference": -0.25, "mean_absolute_difference_as_percent_of_the_mean_size": 21.9, "mean_absolute_difference_in_changes_between_members_as_percent_of_their_mean_size": null}, "r²SCAN-D4 against ωB97M-V": {"on_each_member's_sign": {"agree": 1, "disagree": 0, "too_close_to_tell": 1}, "on_each_pair's_order": {"agree": 0, "disagree": 0, "too_close_to_tell": 1}, "mean_difference": -0.9, "mean_absolute_difference_as_percent_of_the_mean_size": 56.2, "mean_absolute_difference_in_changes_between_members_as_percent_of_their_mean_size": null}}}, {"quantity": "pKa, with no outer waters", "methods_and_checks": ["Single points in def2-TZVPD and SMD water, with any CCSD(T) in a local approximation (DLPNO) and near its basis limit, on B3LYP-D4's structures and vibrations of the lowest forms that a learned potential proposed, at 25 °C. Each species' form was chosen by ωB97M-V, allowing for outer waters, and so needn't be its lowest without them, or in another method. Against 184 pKa values of complexes and oxoacids that were measured, or follow from measured constants, ωB97M-V's values with no outer waters were 3.7 powers of ten off on average (61% of their mean size), with a mean error of −1.6. The other methods' average misses were: PBE0-D3(BJ) 3.7, r²SCAN-D4 3.6, LC-ωPBE-D3(BJ) 3.8, CCSD(T) 4.3 (on 98). Between like-charged cases that differ only in the ion or the ligand, the 1583 changes were off by 91% of their measured mean size, and 87% of the 1256 of a power of ten or more had the right sign. Within one oxidation state, the 564 changes were off by 118% of their measured mean size, and 85% of the 363 of a power of ten or more had the right sign. The check of ωB97M-V, whose marks were 2 powers of ten, 50% and 85%, was missed. ", {"for": ["n = 1"], "about": "The local approximation can err more for a metal's oxo ions than for other species. On seven such reactions it was within 0.04 eV of canonical CCSD(T) for four, and off by 1.0, 2.2 and 2.3 powers of ten for the rest, the last being for HMnO₄'s pKa with no outer waters, which it puts at −2.0 against the canonical −4.3 (about 50% off)."}], "members": [{"member": "n = 1", "note": "[Ti(C₆H₄O₂)(OH)₂(H₂O)₂] ⇌ [Ti(C₆H₄O₂)(OH)₃(H₂O)]⁻ + H⁺.", "ωB97M-V": 2.9, "PBE0-D3(BJ)": 5.6, "r²SCAN-D4": 4.4, "LC-ωPBE-D3(BJ)": 5.8, "CCSD(T)": 5.3}, {"member": "n = 2", "note": "[Ti(C₆H₄O₂)₂(H₂O)₂] ⇌ [Ti(C₆H₄O₂)₂(OH)(H₂O)]⁻ + H⁺.", "ωB97M-V": -0.5, "PBE0-D3(BJ)": 2.4, "r²SCAN-D4": 1.1, "LC-ωPBE-D3(BJ)": 2.3}], "agreement": {"margin": 0.5, "all methods": {"on_each_member's_sign": {"agree": 1, "disagree": 0, "too_close_to_tell": 1}, "on_each_pair's_order": {"agree": 1, "disagree": 0}}, "PBE0-D3(BJ) against ωB97M-V": {"on_each_member's_sign": {"agree": 1, "disagree": 0, "too_close_to_tell": 1}, "on_each_pair's_order": {"agree": 1, "disagree": 0}, "mean_difference": 2.8, "mean_absolute_difference_as_percent_of_the_mean_size": 164.7, "mean_absolute_difference_in_changes_between_members_as_percent_of_their_mean_size": 5.9}, "r²SCAN-D4 against ωB97M-V": {"on_each_member's_sign": {"agree": 1, "disagree": 0, "too_close_to_tell": 1}, "on_each_pair's_order": {"agree": 1, "disagree": 0}, "mean_difference": 1.55, "mean_absolute_difference_as_percent_of_the_mean_size": 91.2, "mean_absolute_difference_in_changes_between_members_as_percent_of_their_mean_size": 2.9}, "LC-ωPBE-D3(BJ) against ωB97M-V": {"on_each_member's_sign": {"agree": 1, "disagree": 0, "too_close_to_tell": 1}, "on_each_pair's_order": {"agree": 1, "disagree": 0}, "mean_difference": 2.85, "mean_absolute_difference_as_percent_of_the_mean_size": 167.6, "mean_absolute_difference_in_changes_between_members_as_percent_of_their_mean_size": 2.9}}}]}